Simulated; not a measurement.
{"formula": "Li3NiMn3O8", "space_group": "P-1", "property": "band gap", "method": {"name": "HSE06, without phonons or spin–orbit coupling", "program": "dft", "known_error": "In our tests on 44 magnetic insulators of 3d metals, HSE06 missed the measured gap, mostly an edge of absorption, by 0.7 eV on average, and was usually too wide."}, "notes": ["The least direct gap is taken within one spin.", "HSE06's band edges were sought on its k-mesh, at points where the ground state's bands lie at or near their edges, and where its own levels pointed to a narrower gap. So a place that symmetry doesn't fix is usually taken from those bands, and is only rough.", "Coordinates of k are in the reciprocal axes of the conventional cell.", "The remaining notes are on the crystal's structure and ground state.", "r²SCAN+U can choose the wrong magnetic order, or give one to a crystal that really has none."], "caution": "The crystal's structure or ground state is in some doubt; see the notes after the results.", "structure": {"cell": {"a": 5.702, "b": 5.783, "c": 5.848, "alpha": 118.96, "beta": 118.75, "gamma": 90.41}, "sites": [["Li", "1a", 0, 0, 0], ["Li", "1d", 0.5, 0, 0], ["Li", "1g", 0, 0.5, 0.5], ["Ni", "1c", 0, 0.5, 0], ["Mn", "1b", 0, 0, 0.5], ["Mn", "1e", 0.5, 0.5, 0], ["Mn", "1f", 0.5, 0, 0.5], ["O", "2i", 0.2341, 0.2392, 0.9443], ["O", "2i", 0.2371, 0.2089, 0.4774], ["O", "2i", 0.243, 0.7763, 0.495], ["O", "2i", 0.2864, 0.7605, 0.0476]], "relaxed_in": "r²SCAN+U (U = 2.4 eV on Ni and 1.7 eV on Mn)", "starting_structure": "a calculated one from the Materials Project"}, "values": {"band_gap_eV": 2.0, "gap_type": "indirect", "valence_top_at": "Γ", "conduction_bottom_at": "zone-boundary point k = (0, 0, 0.5)", "least_direct_gap_eV": 2.61, "least_direct_gap_at": "near k = (0.4, 0.37, −0.44)", "sizes_of_the_largest_moments_within_atomic_spheres_μB": {"Mn": 3.34, "Ni": 1.67}}, "ground_state": {"method": "r²SCAN+U", "program": "dft", "energy_above_hull_meV_per_atom": 41, "band_gap_eV": 0.77, "magnetic_order": "ferrimagnetic", "kind_of_order_is_decided_in_this_method": false}, "notes_on_the_results": {"notes": ["Both edges belong to the majority spin.", "The remaining notes are on the crystal's structure and ground state.", "Learned potentials relaxed some other structures of this formula and put them higher, and DFT didn't calculate them, so one may still be lower.", "The magnetic order is undecided, since the lowest states are too close to rank with confidence.", "The gap depends on the order: in r²SCAN+U and on the same k-points, another state, with opposed spins and no net moment, has a gap that is 0.29 eV wider."]}, "run_times": {"this_property": ["HSE06 single point with band energies (15 atoms, 48 k-points, bands at 6 k-points, spin-polarised): 39 s on 16 vCPUs (Intel Xeon)."]}}